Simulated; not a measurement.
{"formula": "CaTiGeO5", "space_group": "C2/c", "property": "Seebeck coefficient against doping and temperature", "of": {"carriers": "holes"}, "method": {"name": "Boltzmann equation at a constant relaxation time, on HSE06's bands with spin–orbit coupling, as our own script fitted them to its levels and r²SCAN's", "program": "The DFT code and BoltzTraP2 26.3.1"}, "notes": ["BoltzTraP2 interpolated the bands from 279 k-points that symmetry leaves distinct, and misses further points near the edges by about 1 meV.", "Each mass is that of one parabolic band with as many holes and the same conductivity or Seebeck coefficient.", "The values without an axis are for grains of all orientations side by side. In so low a symmetry the axes are the conductivity's principal ones, which are found anew at each doping and temperature.", "While one sign of carrier conducts, the coefficient depends on how the relaxation time changes with energy, and not on its length. The second set of values has scattering in proportion to the density of states, which in doped crystals missed measurements by more, nearly always falling short, and sometimes had the wrong sign.", "Doping only moves the Fermi level in the static crystal's bands, which is crude at 10²¹ per cm³. Phonon drag and polarons are left out, and whether the crystal can be so doped or so heated isn't calculated.", "The remaining notes are on the crystal's structure and ground state.", "In a wide-gap oxide of Ti, V, Nb, Ta, Mo or W, the gap in r²SCAN is typically 0 to 15% below the measured edge of absorption, by our tests."], "caution": "Some of these results are doubtful; see the notes after them.", "values": {"net_doping_per_cm3": [1e+18, 1e+19, 1e+20, 1e+21], "seebeck_coefficient_microvolt_per_K": {"300 K": [737, 539, 343, 158], "600 K": [808, 610, 412, 215], "900 K": [840, 642, 443, 245]}, "seebeck_coefficient_with_scattering_by_density_of_states_microvolt_per_K": {"300 K": [678, 480, 287, 125], "600 K": [770, 572, 374, 183], "900 K": [812, 613, 415, 219]}, "seebeck_coefficient_by_axis_microvolt_per_K": {"best conducting": {"300 K": [741, 542, 346, 157], "600 K": [804, 605, 407, 209], "900 K": [830, 631, 433, 234]}, "second": {"300 K": [718, 520, 326, 156], "600 K": [819, 621, 423, 232], "900 K": [866, 668, 470, 274]}, "third": {"300 K": [753, 555, 357, 165], "600 K": [816, 617, 419, 221], "900 K": [848, 650, 451, 253]}}, "conductivity_over_relaxation_time_1e18_per_ohm_m_s": {"300 K": [0.01, 0.1, 1.0, 9.6], "600 K": [0.0087, 0.087, 0.87, 8.4], "900 K": [0.0074, 0.074, 0.73, 7.1]}, "conductivity_over_relaxation_time_by_axis_1e18_per_ohm_m_s": {"best conducting": {"300 K": [0.021, 0.21, 2.1, 20], "600 K": [0.018, 0.18, 1.8, 17], "900 K": [0.015, 0.15, 1.5, 14]}, "second": {"300 K": [0.0063, 0.063, 0.62, 5.4], "600 K": [0.0053, 0.053, 0.53, 5.1], "900 K": [0.0049, 0.049, 0.49, 4.8]}, "third": {"300 K": [0.0032, 0.032, 0.32, 3.3], "600 K": [0.003, 0.03, 0.3, 3.0], "900 K": [0.0026, 0.026, 0.26, 2.6]}}, "fermi_level_below_the_valence_band_top_eV": {"300 K": [-0.16, -0.1, -0.04, 0.04], "600 K": [-0.37, -0.25, -0.13, 0.0], "900 K": [-0.6, -0.42, -0.24, -0.06]}, "conductivity_mass_in_electron_masses": {"300 K": [2.8, 2.8, 2.8, 2.9], "600 K": [3.2, 3.2, 3.2, 3.4], "900 K": [3.8, 3.8, 3.8, 4.0]}, "seebeck_mass_in_electron_masses": {"300 K": [6.6, 6.6, 6.6, 6.6], "600 K": [5.7, 5.7, 5.7, 5.5], "900 K": [4.9, 4.9, 4.9, 4.7]}, "highest_power_factor_over_relaxation_time_1e10_W_per_m_K2_s": {"300 K": 24, "600 K": 39, "900 K": 42}, "doping_at_that_power_factor_per_cm3": {"300 K": 1e+21, "600 K": 1e+21, "900 K": 1e+21}, "seebeck_coefficient_at_that_power_factor_microvolt_per_K": {"300 K": 158, "600 K": 215, "900 K": 245}, "gap_of_these_bands_eV": 4.48}, "structure": {"cell": {"a": 6.67, "b": 8.881, "c": 7.133, "beta": 113.68}, "sites": [["Ca", "4e", 0, 0.3256, 0.25], ["Ti", "4a", 0, 0, 0], ["Ge", "4e", 0, 0.6815, 0.25], ["O", "4e", 0, 0.0669, 0.25], ["O", "8f", 0.1055, 0.2088, 0.6065], ["O", "8f", 0.1902, 0.4424, 0.921]], "relaxed_in": "r²SCAN", "starting_structure": "a calculated one from the Materials Project"}, "ground_state": {"method": "r²SCAN", "program": "dft", "energy_above_hull_meV_per_atom": 0, "magnetic_order": "none"}, "notes_on_the_results": {"notes": ["The bands are r²SCAN's, corrected by a fit to HSE06's own levels at 40 k-points. Near the edges the fit misses a point that is left out of it by about 6 meV, on average.", "The bands have a gap of 4.48 eV, against a gap of 3.27 eV in r²SCAN with spin–orbit coupling.", "Within 0.3 eV of their top, the valence bands have maxima at a point near k = (0.36, 0.08, −0.33) (2 valleys), at a point near k = (0.49, 0.01, −0.43) (2 valleys, 0.05 eV lower) and at Γ (one valley, 0.21 eV lower). Here k is in the reciprocal axes of the conventional cell. Valleys with a barrier of under 15 meV between them count as one.", "The highest power factor is sought among the dopings of 10¹⁷ to 10²¹ per cm³ that give the coefficient the carriers' own sign, and leave the Fermi level within 0.5 eV of the gap. At 300, 600 and 900 K it is still rising at one of those limits."], "on_the_method": {"known_error": "In our only tests with gaps over 1 eV in r²SCAN, on three oxides and TiCoSb, whose gaps reach 2.2 eV, it fell short of all 14 measured coefficients, typically by a third."}}, "run_times": {"this_property": ["r²SCAN+SOC single point with band energies, 6 runs (16 atoms, 48 k-points): from 9 s (bands at 5 k-points) to 37 s (bands at 93 k-points) on 16 vCPUs (AMD EPYC), summing to 2.4 min.", "Gaussian-process model of a hybrid's correction to the bands, 3 runs: 2 s each on 4 vCPUs (Intel Xeon), summing to 6 s.", "HSE06+SOC single point with band energies, 2 runs (16 atoms, 3×3×3 k-mesh, light settings): 1.7 min (bands at 12 k-points) and 2.6 min (bands at 18 k-points) on 16 vCPUs (AMD EPYC).", "BoltzTraP2, band interpolation and Boltzmann transport (16 atoms, 14 bands, 279 irreducible k-points): 7 s on 4 vCPUs (Intel Xeon).", "BoltzTraP2, band interpolation and search for valleys (16 atoms, 14 bands, 279 irreducible k-points): 3 s on 4 vCPUs (Intel Xeon).", "Together these used 1.8 vCPU-hours."]}}